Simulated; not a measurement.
{"formula": "Cu6Sn5", "space_group": "C2/c", "property": "the elastic constants, and the bulk, shear and Young's moduli", "method": {"name": "small strains, starting from the crystal as relaxed in r²SCAN", "program": "our DFT code", "run_in": "r²SCAN", "as_run": ["Our DFT code strained the relaxed crystal, in r²SCAN."], "in_general": "The cell is strained slightly along each independent direction, its atoms are relaxed, and the elastic constants are read from the stresses, in the ground state's own method and magnetic order. The moduli are Hill's means for a dense polycrystal at 0 K. They say how a perfect crystal gives at first, and nothing of when it yields or breaks. Our DFT code, VASP or ABINIT gives the forces and stresses, and our own scripts fit the constants to them. Outside our DFT code they also relax the atoms, and they correct VASP's stress for its cutoff."}, "notes": ["Our DFT code strained the relaxed crystal, in r²SCAN."], "structure": {"cell": {"a": 10.985, "b": 7.275, "c": 9.833, "beta": 98.59}, "sites": [["Cu", "4a", 0, 0, 0], ["Cu", "4e", 0, 0.1616, 0.25], ["Cu", "8f", 0.1014, 0.475, 0.2034], ["Cu", "8f", 0.1937, 0.0045, 0.8915], ["Sn", "4e", 0, 0.8012, 0.25], ["Sn", "8f", 0.1081, 0.3373, 0.4707], ["Sn", "8f", 0.2136, 0.1557, 0.143]], "relaxed_in": "r²SCAN", "starting_structure": "a measured one from the Crystallography Open Database"}, "values": {"bulk_modulus_in_GPa": 94, "shear_modulus_in_GPa": 42, "Young's_modulus_in_GPa": 110}, "notes_on_the_results": {"notes": ["Elastic constants in GPa (atoms relaxed under strains of about 2%, x along a and y in the plane of a and b): C₁₁ = 160, C₁₂ = 63.8, C₁₃ = 60.0, C₂₂ = 156, C₂₃ = 66.8, C₃₃ = 146, C₄₄ = 37.1, C₅₅ = 44.7, C₆₆ = 41.4, C₁₅ = −8.4, C₂₅ = 6.0, C₃₅ = 2.2, C₄₆ = −0.5.", "A polycrystal, by Hill's mean: bulk modulus 93.6 GPa, shear modulus 42.4 GPa, Young's modulus 110 GPa, Poisson's ratio 0.30."]}, "run_times": {"this_calculation": ["Our DFT code, r²SCAN relaxation in a fixed cell for the elastic constants, 8 runs (22 atoms, 384 k-points): from 3.6 min to 13 min (both of those: 5 steps) on 16 vCPUs, summing to 56 min."]}}